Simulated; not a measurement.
{"formula": "ScF3", "space_group": "Pm-3m", "property": "point defect", "of": {"defect": "Zn on Sc's site"}, "method": {"name": "DD-RSH-CAM supercell at one k-point, with the atoms held where r²SCAN left them after a search in PBEsol, and corrected for its size", "program": "VASP 6.6.1, with our DFT code for the band gap and the permittivities, and pydefect 0.10.1 for the correction", "known_error": "Four deep acceptors' levels were 0.4 to 1.2 eV deeper than measured."}, "notes": ["This Zn has no valence electron left to give once the defect's charge is −1, so at +1 the further holes are on the host's atoms. Only the nearest neighbours are listed, so longer bonds may be left out.", "In our tests on seven alkali halides, DD-RSH-CAM's gap was within 0.45 eV of the measured one in five, and 0.8 and 1.3 eV too wide in the two fluorides. So this gap may be too wide, and levels may lie nearer one edge or both than is given.", "The remaining notes are on the crystal's structure and ground state.", "The gap of a halide in r²SCAN is typically 25 to 35% too narrow, by our tests."], "caution": "Some of these results are doubtful; see the notes after them.", "structure": {"cell": {"a": 4.03}, "sites": [["Sc", "1a", 0, 0, 0], ["F", "3d", 0.5, 0, 0]], "relaxed_in": "r²SCAN", "starting_structure": "a calculated one from the Materials Project"}, "values": {"host_band_gap_eV": 14.09, "stable_charges": null, "transition_levels": [{"charges": "+2/+1", "above_valence_band_eV": null, "below_conduction_band_eV": null}, {"charges": "+1/-1", "above_valence_band_eV": null, "below_conduction_band_eV": null}]}, "ground_state": {"method": "r²SCAN", "program": "our DFT code", "energy_above_hull_meV_per_atom": 0, "magnetic_order": "none"}, "notes_on_the_results": {"notes": ["Charges from +3 to −1 were calculated, in a supercell of 48 atoms whose images lie 9.9 Å apart. There, at one mean-value k-point, away from Γ, VASP relaxed 20 defect structures with PBEsol, and then, with r²SCAN, the best at each charge that the defect held. A relaxation stops, often at its first step in the second functional, once it is predicted to gain under 4 meV more in the first or 8 meV in the second, and that gain is counted. One that runs out of steps may have up to 50 meV left. The size correction (after Kumagai and Oba) uses a static permittivity of 7.4.", "VASP then ran DD-RSH-CAM on five of the defect's structures and on the perfect cell, with the atoms held. Those are the states that were stable in r²SCAN or might become so, and the hybrid hasn't tested any other charge. The valence-band top is the perfect cell's highest level, moved by r²SCAN's step from its k-point to the true top, and the gap of 14.1 eV is DD-RSH-CAM's by our DFT code. DD-RSH-CAM's share of exact exchange falls from 100% at short range to 47% at long range, which is the inverse of the crystal's electronic permittivity, and is half way between at 0.4 Å.", "The study in r²SCAN has these doubts. The closed shell at a charge of +1 came out unstable beside a stable open one, from whose structure it wasn't started. So a lower form or spin of it may have been missed, and its energy and levels aren't settled. By this method a hole also traps itself in the perfect crystal, by 1.77 eV, so no more than the rest of its depth binds it to the defect. The hybrid ran only on its structures, so a level beside a charge of +1 isn't settled here either.", "As the Fermi level rises through the gap, the defect's charge seems to go from +2 to +1, then −1. (+2/+1) isn't settled, and came out 2.25 eV above the valence-band top and 11.85 eV below the conduction-band bottom. (+1/−1) isn't settled, and came out 3.84 eV above the valence-band top and 10.25 eV below the conduction-band bottom. It takes more than one electron at once (negative U), and there the charge 0 lies 0.22 eV higher.", "Counting from the valence-band top, the study from r²SCAN's energies, in HSE06's gap of 8.8 eV, has (+2/0) unsettled at 0.13 eV; (0/−1) at 3.16 eV. That puts (0/−1) 5.63 eV below HSE06's conduction-band bottom. That study's energy at a charge of 0 isn't plain r²SCAN's, whose self-interaction tends to spread a carrier. The trapped hole's energy is taken from its orbital, as calculated in the same structure without that carrier. Not all of that study's levels are settled.", "At a charge of −1, it has 6 F at 2.02 Å, where Sc had 6 F at 2.02 Å. At a charge of +1, it has 5 F at 1.89 to 2.22 Å, where Sc had 6 F at 2.02 Å (of which 1 F is now 3.08 Å away), and lies 0.4 Å off the site, and one F atom has moved 1.8 Å off its site, and two F have formed a bond of 1.55 Å. At a charge of +2, with one unpaired electron and 72% of the atoms' spin on three F and one Zn, it has 5 F at 1.84 to 2.21 Å, where Sc had 6 F at 2.02 Å (of which 1 F is now 3.05 Å away), and lies 0.4 Å off the site, and one F atom has moved 1.8 Å off its site, and two F have formed a bond of 1.59 Å.", "At a charge of +1, DD-RSH-CAM leaves a force of 4.0 eV/Å, net of any in the perfect cell, on an atom, so that state might gain up to some tenths of an eV by relaxing. With self-interaction taken out, the study in r²SCAN traps a hole 3.16 eV from the valence-band top, at a charge of 0. Methods can differ by half an eV or more on such a carrier, even on one structure.", "The remaining notes are on the crystal's structure and ground state.", "The crystal's relaxation began in space group R32 with 4 atoms in the primitive cell, and ended within 0.03 Å of the higher symmetry of space group Pm-3m."]}, "run_times": {"this_property": ["Our DFT code, r²SCAN DFPT permittivity and Born charges with their ground state (4 atoms, 128 k-points, further k-points of its own for the field's response): 8 s on 4 vCPUs (AMD EPYC).", "Our DFT code, RPA@r²SCAN dielectric matrix at one q-point with its ground state (4 atoms, 2×2×2 k-mesh, 588 empty bands, 150 eV screening cutoff): 5 s on 4 vCPUs (Intel Xeon).", "Our DFT code, DD-RSH-CAM single point (4 atoms, 5×5×5 k-mesh): 6 s on 16 vCPUs (AMD EPYC).", "Our DFT code, DD-RSH-CAM's screened stand-in single point with band energies (4 atoms, 5×5×5 k-mesh, bands at 1 k-point): 9 s on 16 vCPUs (AMD EPYC).", "Our DFT code, r²SCAN single point (4 atoms, 128 k-points): 5 s on 4 vCPUs (AMD EPYC).", "Our DFT code, HSE06 single point with band energies (4 atoms, 5×5×5 k-mesh, bands at 1 k-point): 17 s on 16 vCPUs (AMD EPYC).", "Our DFT code, r²SCAN single point with band energies (4 atoms, 7×7×7 k-mesh, bands at 4 k-points): 3 s on 4 vCPUs (AMD EPYC).", "Our DFT code, r²SCAN DFPT Γ-point phonons, permittivity and Born charges with their ground state (4 atoms, 128 k-points, further k-points of its own for the field's response): 9 s on 4 vCPUs (AMD EPYC).", "pydefect, finite-size charge corrections, 32 runs: 2 to 3 s each on 4 vCPUs (AMD EPYC), summing to 86 s.", "Its runs, timed or not, include those on the perfect crystal, and the semilocal search for the defect's structures."]}}